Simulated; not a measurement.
{"formula": "YAu2Al2", "space_group": "I4/mmm", "property": "relaxed structure and formation energy", "method": {"name": "r²SCAN", "program": "our DFT code", "known_error": "On alloys and other crystals with few anions or none in our tests, it missed measured formation enthalpies by 0.05 eV per atom and volumes by 1.5% on average. Its competing phases and elements may have used any of our builds. Put on one zero, their energies agreed within 0.13 meV per atom in nine of ten, but about one magnetic run in fifty ended in another state."}, "notes": ["A learned potential took the relaxation's first steps, and DFT finished it. No distortion of lower symmetry was looked for, except any that an order of spins or orbitals brings, so the crystal may be unstable against one.", "The values with spin–orbit coupling rest on a further run, with no atom moved. All the others leave it out. In our tests on six compounds, our DFT code and VASP differed by 0.01 eV per atom on average in the coupling's effect on the formation energy.", "The hull is built from a list of measured and predicted phases of these elements, in the same method. Most of those were relaxed by a learned potential and then loosely by DFT, which in a few left the potential's cell as it was.", "In our tests the cohesive energies of 22 transition metals missed by 0.4 eV per atom on average, and a compound carries its elements' errors in proportion.", "The states at the Fermi level are averaged over about 0.1 eV.", "The formation energy is relative to hcp Y (ferromagnetic in r²SCAN, unlike the real metal; the moments lower that metal by about 40 meV per Y atom), fcc Au and fcc Al."], "structure": {"cell": {"a": 4.137, "c": 11.478}, "sites": [["Y", "2a", 0, 0, 0], ["Au", "4e", 0, 0, 0.3815], ["Al", "4d", 0, 0.5, 0.25]], "relaxed_in": "r²SCAN", "before_relaxation": {"source": "a calculated one from the Open Quantum Materials Database", "space_group": "I4/mmm", "cell": {"a": 4.149, "c": 11.632}, "sites": [["Y", "2a", 0, 0, 0], ["Au", "4e", 0, 0, 0.3822], ["Al", "4d", 0, 0.5, 0.25]]}}, "values": {"formation_energy_eV_per_atom": -0.775, "energy_above_hull_meV_per_atom": 11, "cohesive_energy_eV_per_atom": 4.41, "band_gap_eV": 0.0, "states_at_fermi_level_per_eV_per_atom": 0.43, "unenhanced_sommerfeld_coefficient_mJ_per_K2_per_mol_of_atoms": 1.02, "density_g_per_cm3": 9.07, "volume_Å3_per_atom": 19.65, "magnetic_order": "none", "formation_energy_with_spin_orbit_eV_per_atom": -0.818, "band_gap_with_spin_orbit_eV": 0.0, "states_at_fermi_level_with_spin_orbit_per_eV_per_atom": 0.46, "dimensions_of_bonding": 3, "is_polar": false, "nearest_neighbours_Å": {"Au–Al": 2.56, "Y–Au": 3.23}, "neighbours": {"Y": "8 Au at 3.23 Å and 8 Al at 3.54 Å", "Au": "4 Al at 2.56 Å, 1 Au at 2.72 Å and 4 Y at 3.23 Å", "Al": "4 Au at 2.56 Å, 4 Al at 2.93 Å and 4 Y at 3.54 Å [distorted cuboctahedron]"}, "lowest_mixture_of_other_formulas": [{"formula": "Y4Au9Al13", "space_group": "P-6m2", "share_of_atoms": 0.743, "formation_energy_eV_per_atom": -0.708, "structure_is_by_analogy": true}, {"formula": "Y3Au5Al", "space_group": "Cmcm", "share_of_atoms": 0.257, "formation_energy_eV_per_atom": -0.912, "structure_is_by_analogy": true}], "energy_above_that_mixture_meV_per_atom": -15}, "notes_on_the_results": {"notes": ["The crystal lies 11 meV per atom above another structure of this formula, one built by analogy with a form of TbAu₂Al₂, in space group P4/nmm. That structure has a formation energy of −0.786 eV per atom and 19.5 Å³ per atom, and is listed with 10 atoms in its primitive cell. On its own mesh of k-points, that structure's gap is zero in r²SCAN.", "No lower state came from starting with parallel or opposed spins."]}, "run_times": {"relaxation_and_ground_state": ["The learned potential PET-MAD, first guess at the structure, which DFT may not use (5 atoms): 11 s on 4 vCPUs (AMD EPYC).", "Our DFT code, r²SCAN single point, 10 runs: from 6 s (5 atoms, 100 k-points, spin-polarised) to 19 s (10 atoms, 200 k-points, spin-polarised, light settings) on 4 vCPUs (Intel Xeon), summing to 1.8 min.", "Our DFT code, r²SCAN single point (10 atoms, 288 k-points, spin-polarised, light settings): 12 s on 16 vCPUs (Intel Xeon).", "Our DFT code, r²SCAN relaxation (5 atoms, 400 k-points, 5 steps): 12 s on 4 vCPUs (Intel Xeon).", "Our DFT code, r²SCAN single point with band energies (5 atoms, 512 k-points, bands at 187 k-points): 13 s on 4 vCPUs (Intel Xeon).", "Our DFT code, r²SCAN single point with density of states (5 atoms, 243 k-points, 1,944-point k-mesh for the density of states): 8 s on 4 vCPUs (Intel Xeon).", "Our DFT code, r²SCAN+SOC single point with density of states (5 atoms, 243 k-points, 1,944-point k-mesh for the density of states): 22 s on 16 vCPUs (Intel Xeon).", "Together these used 19 vCPU-minutes."]}}